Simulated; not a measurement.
{"formula": "EuZn2Sb2", "space_group": "P-3m1", "property": "electric field gradients and quadrupole couplings", "method": {"name": "r²SCAN+rVV10", "program": "dft", "known_error": "In our tests on 74 crystals, none a known magnet or with a U, 83 quadrupole couplings lay typically 10% from the measured ones, but small ones can be far off, and in four salts with nearly degenerate d orbitals Fe's Mössbauer splittings were mostly 1.6 to 3 times too large."}, "notes": ["The gradients are for atoms at rest. Vzz is the tensor's principal value of largest size. A coupling is the size of eQVzz/h, for the isotope's tabulated quadrupole moment Q (Stone, IAEA, INDC(NDS)-0833, 2021).", "Spin–orbit coupling is left out, which can move the gradients at and beside Eu and Sb. In our tests it moved some heavy elements' by next to nothing, and Bi's in Bi₂Se₃ by over half.", "We haven't compared a gradient at Eu with measurement, so the known error doesn't cover it.", "The gradients are those of the magnetic state, whose order, uneven filling of the orbitals or slight distortion can give a site a gradient or an asymmetry that the structure's symmetry forbids. Where it makes a site's atoms differ, the largest is given. An NQR line leaves out the hyperfine field of that order, which would split it.", "The remaining notes are on the crystal's structure and ground state.", "r²SCAN can make the volume of a compound of divalent Eu 5% too small."], "caution": "Some of these results are doubtful; see the notes after them.", "values": {"sites": {"Eu": {"Vzz_1e21_V_per_m2": 1.05, "asymmetry": 0.0, "isotope": "151Eu", "quadrupole_coupling_size_MHz": 23.0, "highest_NQR_line_MHz": 6.91}, "Zn": {"Vzz_1e21_V_per_m2": 0.68, "asymmetry": 0.0, "isotope": "67Zn", "quadrupole_coupling_size_MHz": 2.01, "highest_NQR_line_MHz": 0.602}, "Sb": {"Vzz_1e21_V_per_m2": -6.27, "asymmetry": 0.0, "Vzz_axis": "along c (towards a neighbouring Zn)", "isotope": "121Sb", "quadrupole_coupling_size_MHz": 82.4, "highest_NQR_line_MHz": 24.7}}}, "structure": {"cell": {"a": 4.486, "c": 7.425}, "sites": [["Eu", "1a", 0, 0, 0], ["Zn", "2d", "1/3", "2/3", 0.3622], ["Sb", "2d", "1/3", "2/3", 0.7348]], "relaxed_in": "r²SCAN+rVV10", "starting_structure": "a calculated one from the Materials Project"}, "ground_state": {"method": "r²SCAN+rVV10", "program": "dft", "energy_above_hull_meV_per_atom": 0, "magnetic_order": "ferromagnetic", "kind_of_order_is_decided_in_this_method": false}, "notes_on_the_results": {"notes": ["By Löwdin's projections, Sb's p orbital along the axis of Vzz holds 1.49 electrons, and the two across it 1.42 each on average. These counts move charge from anions to cations, so they compare only between sites with like neighbours, and to about 0.03 electron. In our tests an imbalance of under 0.2 electron followed the gradient poorly.", "At Eu and Zn, a coarser mesh of k-points may change the gradient by up to a quarter, or by 0.04 × 10²¹ V/m² where it is small.", "The remaining notes are on the crystal's structure and ground state.", "Learned potentials relaxed some other structures of this formula and put them higher, and DFT didn't calculate them, so one may still be lower.", "The magnetic order is undecided, since the lowest states are too close to rank with confidence.", "r²SCAN puts europium's filled 4f states too high, which often closes a gap, and then makes its magnetic order unreliable. In that functional the crystal's electrons nearly fill whole bands, so the real one may well be a semiconductor.", "Spin–orbit coupling takes the ground state's density of states at the Fermi level from 0.12 to 0.18 per eV per atom.", "r²SCAN+rVV10 can choose the wrong magnetic order in a metal."]}, "run_times": {"this_property": ["r²SCAN+rVV10 single point with electric field gradients, 2 runs (5 atoms, spin-polarised): 22 s (3,564 k-points) and 22 s (1,728 k-points) on 16 vCPUs (AMD EPYC).", "r²SCAN+rVV10 single point (5 atoms, 900 k-points, spin-polarised): 22 s on 16 vCPUs (AMD EPYC).", "Together these used 18 vCPU-minutes."]}}